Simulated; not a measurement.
{"film": "amorphous InGaZnO₄ (cooled at 3 K/ps)", "defect": "one added H", "method": "Plane-wave PAW DFT in VASP 6.6.1, with the potentials In_d, Ga_d_GW, Zn, O and H, at 450 eV, in a periodic amorphous cell of about 72 metal atoms, made self-consistent at the one k-point (¼, ¼, ¼). Each run begins with a rough one in PBEsol, which in a charged cell gives a BRMIX warning, as it starts from neutral atoms. Every run is a single point at a structure that r²SCAN relaxed in our DFT code, in a cell that a learned potential had quenched. A defect's structure is a minimum from a search about one site. It needn't be the lowest there, nor its charge the stable one. The cell has one defect for about 100 O, and a uniform background cancels any charge. Its O are matched to the perfect film's by the least movement, which also names any vacant site, and a distance from the defect is from the nearest of that site and its H. r²SCAN and LAK are meta-GGAs, and HSE06 is a screened hybrid. A quadrupole coupling, as NMR sees it, is C_Q = eQV_zz/h, where V_zz is the largest principal value in size of the electric field gradient at the nucleus, with the atoms at rest and no spin. η is that tensor's asymmetry, from 0 to 1, and near 1 the sign of C_Q means little. Q is 2.85783 for ²H, −25.58 for ¹⁷O, 772 for ¹¹⁵In, 107 for ⁷¹Ga and 122 for ⁶⁷Zn, in mb (Pyykkö, Mol. Phys. 116, 1328, 2018), the last good to 8%. The cores are frozen, so their polarisation is left out. The atoms described are any H, any hydroxyl's O, the nearest metal to any H on metal and, where electrons are trapped, the nearby metal or pair of metals whose spheres gain most s electrons in r²SCAN. Beside an H, those must also match the metals that hold the electrons in our DFT code. If that leaves no O or no metal, the most changed one is added, which is that within 4 Å whose 1s level the defect moves most, up or down. In, Ga and Zn count as bonded to O within 2.65, 2.35 and 2.5 Å, and to H within 2.45, 2.2 and 2.25, and H to O within 1.3.", "film's_making": "The film is modelled by 8 cubic, periodic and stoichiometric cells of 168 atoms, with no surface and no hydrogen of their own. A learned potential cooled each from a melt, at 3 K/ps from 1,900 to 700 K, at no pressure. r²SCAN relaxed the cells to zero pressure, though a cube keeps a shear stress of about 1 GPa, and aged them: it put a vacancy (neutral, and +2) or a proton at each O, or a hydride beside each metal atom, relaxed, undid that and relaxed again, and kept any form that was over 0.04 eV lower with no O–O or metal–metal bond. A wider search can still find lower ones. A sputtered or ALD film isn't made so, and its structure may differ.", "known_errors": "Against PySCF's r²SCAN with all electrons in 11 small molecules, the gradients at In, Ga and Zn were on average 10 to 12% too small with the usual potentials, and 2 to 4% with semicore ones, which free the next s and p shells. With either they were about 4% too small at O, and 3% too large at H. In four cells of amorphous InGaZnO₄, semicore potentials raised In's by 10%, Ga's by 9% and Zn's by 4%. No value here is corrected for that. In five defects' cells with the usual potentials, a cutoff of 600 eV or four k-points moved an element's in r²SCAN by under 1% on average. No larger cell was tried, and no second code has repeated a film.", "lab_check": "Against seven measured couplings of Zn, Ga and O in crystalline oxides and hydroxides, r²SCAN's median miss was 20%, which misses our bar of 15%, LAK's 20% and HSE06's 18%. r²SCAN's were 20 to 26% too small at three Ga, 43% at the one Zn, and up to 17% too large at three O. With semicore potentials, which we tried afterwards, its median miss was 18%. We found none at In or H, or in a film.", "series": "Quadrupole couplings: added H atoms in amorphous InGaZnO₄ (cooled at 3 K/ps)", "cell": {"name": "cell 7, site 114", "atoms_with_no_defect": "In24 Ga24 Zn24 O96", "side_Å": 12.9, "film's_density_g/cm³": 5.88}, "charge": "−1", "hydrogen_is": "a hydroxyl", "atoms_within_4_Å_of_the_defect_or_described_below,_by_their_numbers_in_this_cell,_xyz_in_Å": "H 168: 0.00 0.00 0.00; O 138: -0.80 0.43 0.31; O 117: 0.73 0.03 -2.17; O 164: 2.27 -0.98 0.26; Zn 55: -1.95 0.99 -1.21; O 154: 1.39 2.09 0.17; Ga 27: 1.84 -1.28 -1.52; Ga 45: 1.13 1.83 -1.72; Zn 51: -0.21 -0.69 2.73; In 16: -0.49 2.51 1.28; In 4: 2.33 0.74 1.59; O 114: 0.52 1.14 2.67; O 125: -1.31 -1.98 1.85; Ga 31: -2.67 -1.03 1.08; O 106: -3.00 -0.68 -0.71; O 104: -2.26 2.58 -0.06; O 136: 1.74 -1.19 2.82; O 116: -2.85 0.47 2.19; Zn 59: -0.62 -0.40 -3.57; O 91: -2.14 0.71 -3.09; Ga 35: 2.34 -2.61 1.79; O 84: 1.22 -3.65 0.85; O 135: 1.53 -2.89 -2.20; Zn 69: -2.73 -2.17 -1.93; Zn 67: 0.20 3.99 -2.11", "about_this_form": ["A wider search in r²SCAN has since found a lower form at this site and charge.", "Its H is bonded as at charge +1, and metals nearby trap the two further electrons. Except in Ga-rich films with no In, such forms nearly always lie over their site's form at +1 in HSE06, even with the Fermi level at the conduction edge."], "nuclei": [{"nucleus": "²H of atom 168", "is": "a hydroxyl's H", "neighbours_(and_how_many_O_each_metal_has)": "nearest O at 0.962 and 2.29 Å; its O has Zn at 1.99 Å (4 O), In at 2.32 Å (6 O)", "C_Q_MHz": {"r²SCAN": 0.311, "LAK": 0.312, "HSE06": 0.313}, "η": {"r²SCAN": 0.01, "LAK": 0.01, "HSE06": 0.01}}, {"nucleus": "¹⁷O of atom 138", "is": "a hydroxyl's O", "neighbours_(and_how_many_O_each_metal_has)": "Zn at 1.99 Å (4 O), In at 2.32 Å (6 O); H at 0.962 Å", "from_the_defect_Å": 0.96, "in_the_perfect_film": "Ga at 1.83 Å (4 O), Zn at 1.88 Å (4 O), Zn at 2.02 Å (4 O)", "moved_from_there_Å": 3.35, "in_the_perfect_film_in_r²SCAN": {"C_Q_MHz": 3.65, "η": 0.05}, "C_Q_MHz": {"r²SCAN": -7.0, "LAK": -7.32, "HSE06": -7.01}, "η": {"r²SCAN": 0.29, "LAK": 0.27, "HSE06": 0.28}}, {"nucleus": "⁷¹Ga of atom 45", "is": "a metal with a share of the trapped electrons", "neighbours": "O at 1.90, 1.91 and 1.93 Å; nearest metal Zn at 2.38 Å", "from_the_defect_Å": 2.76, "in_the_perfect_film": "O at 1.83, 1.84, 1.85 and 1.86 Å; nearest metal Zn at 2.90 Å", "moved_from_there_Å": 0.37, "s_electrons_gained_in_r²SCAN": 0.11, "in_the_perfect_film_in_r²SCAN": {"C_Q_MHz": 12.8, "η": 0.34}, "C_Q_MHz": {"r²SCAN": -18.7, "LAK": -20.1, "HSE06": -20.0}, "η": {"r²SCAN": 0.64, "LAK": 0.61, "HSE06": 0.63}}, {"nucleus": "⁶⁷Zn of atom 67", "is": "a metal with a share of the trapped electrons", "neighbours": "O at 2.08, 2.09 and 2.12 Å; nearest metal Ga at 2.38 Å", "from_the_defect_Å": 4.52, "in_the_perfect_film": "O at 1.88, 1.97, 2.03 and 2.09 Å; nearest metal Zn at 2.84 Å", "moved_from_there_Å": 0.21, "s_electrons_gained_in_r²SCAN": 0.08, "in_the_perfect_film_in_r²SCAN": {"C_Q_MHz": 23.2, "η": 0.65}, "C_Q_MHz": {"r²SCAN": -19.4, "LAK": -20.4, "HSE06": -21.1}, "η": {"r²SCAN": 0.83, "LAK": 0.8, "HSE06": 0.77}}], "other_atoms_within_4_Å": {"columns": "the atom (and its neighbours), its distance from the defect in Å, C_Q in MHz in the perfect film in r²SCAN, the same here in r²SCAN, LAK and HSE06, and η here in r²SCAN", "rows": ["O 117 (Ga2Zn) 2.29 4.91 4.87 4.50 5.02 0.38", "O 164 (InGa3) 2.48 -2.83 -3.01 -2.84 -3.14 0.64", "Zn 55 (4 O) 2.50 42.4 27.9 28.4 28.2 0.81", "O 154 (In2GaZn, was In2Ga) 2.52 4.15 2.57 2.46 2.59 0.61", "Ga 27 (4 O) 2.71 27.0 26.4 26.6 27.7 0.64", "Zn 51 (4 O) 2.82 -23.7 -29.8 -30.2 -31.1 0.45", "In 16 (6 O, was 5 O) 2.86 94 66 66 67 0.88", "In 4 (7 O) 2.92 -128 -126 -126 -132 0.47", "O 114 (In3Zn) 2.95 1.23 1.39 1.29 -1.53 1.00", "O 125 (GaZn2) 3.01 5.23 5.40 5.08 5.56 0.34", "Ga 31 (4 O) 3.06 13.3 -15.0 -15.1 -15.8 0.96", "O 106 (GaZn3) 3.16 1.93 2.54 2.48 2.59 0.53", "O 104 (In3Zn) 3.43 2.34 1.31 1.33 1.30 0.41", "O 136 (InGa2Zn) 3.53 2.91 3.02 2.92 3.02 0.65", "O 116 (InGaZn) 3.62 4.38 5.14 4.83 5.30 0.42", "Zn 59 (4 O) 3.65 -11.7 -11.3 -11.3 -11.5 0.36", "O 91 (GaZn2) 3.83 5.34 5.06 4.78 5.21 0.60", "Ga 35 (5 O) 3.94 19.8 21.4 21.7 22.2 0.76", "O 84 (GaZn2) 3.94 5.41 5.14 4.83 5.31 0.10", "O 135 (InGa) 3.94 4.90 5.10 4.73 5.34 0.96", "Zn 69 (4 O) 3.99 -17.4 -18.3 -18.5 -19.1 0.10"]}, "run_times": ["r²SCAN ground state, with core levels and field gradients, in VASP, 2 runs (168 to 169 atoms): 699 to 1,044 s each on 16 vCPUs (Intel Xeon).", "LAK ground state, with core levels and field gradients, in VASP (169 atoms): 637 s on 16 vCPUs (Intel Xeon).", "HSE06 ground state, with core levels and field gradients, in VASP (169 atoms): 3,486 s on 16 vCPUs (AMD EPYC)."]}